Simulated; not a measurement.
{"material": "amorphous Hf₀.₆Mg₀.₄O₁.₆ on GaN", "family": "amorphous insulators on GaN and silicon carbide", "design": {"channel": "GaN", "host": "Hf", "guest": "Mg", "share": 0.4, "nitrogen": 0}, "what": "one periodic stack of amorphous Hf₀.₆Mg₀.₄O₁.₆ and GaN(0001), with two interfaces", "formula": "Ga120Hf27Mg18H18N120O81", "method": "Quenched from the melt with the learned potential PET-MAD, and partly relaxed in r²SCAN with the channel's inner planes held. The barriers use this stack's line-up, HSE06 edges for the channel, and dielectric-dependent PBE0 edges for the vibrating glass. The channel is two mirrored halves, whose backs are capped with hydrogen and face each other across a gap.", "check_against_measurements": {"summary": "Barriers for holes were compared with 18 photoemission values from three groups, mostly of simple oxides on GaN. A change of insulator within one group's values was 0.63 eV off, against 1.03 eV for predicting no change, but among the metal oxides alone it was hardly better than predicting no change. Barriers for electrons failed the same check (1.6 eV off, no better than no change), and oxynitrides, the interface's own dipole and the other properties are unchecked.", "properties": {"barrier for holes": {"bar": "missed, with an error in a change of 0.63 eV, where 0.5 was allowed and predicting no change gives 1.03", "least_change_taken_as_resolved": "0.65 eV"}}, "failed": {"barrier for electrons": "an error in a change of 1.63 eV, against a bar of 0.50 and 1.60 for predicting no change"}}, "known_limit": "Against 12 measured cases on GaN and SiC, ten of this method's conduction edges were within about 0.8 eV, as often high as low. MgO's was about 3 eV too low, and that of an oxide of Al and Ti 1.5 eV too high. So a change in the barrier for electrons between insulators was no better than predicting none.", "caveats": ["By our own rule, a cell is partly crystallised if its cations' strongest Bragg peak is over half a perfect crystal's. Glassy ones have 0.15 to 0.4 of it, and some lie between.", "The hybrid's gaps of these glasses can miss those of real films by about 2 eV either way. Silica's is 9.9 eV against a measured 8.9 (Afanas'ev and Stesmans, 2000), and MgO's barriers on GaN are 2.3 eV for holes and 0.1 for electrons, against a measured 1.2 and 2.8 (Supardan and colleagues, 2019)."], "against_photoemission": "This very pair wasn't compared. In the check's HfO₂ on GaN, the barrier for holes is 0.31 eV above the median of 2 series of measurements (whose values span 1.3 eV). This design may miss by another amount.", "quench_ps": 13.8, "partly_crystallised": false, "strongest_bragg_peak_of_the_cations": 0.263, "barriers_ev": {"electrons": 1.543, "holes": 1.543}, "r2scan_gap_at_one_k_point_ev": 2.183, "largest_force_left_ev_angstrom": 0.106, "structure_from_learned_potential": {"lattice_angstrom": [[9.567, 5.524, 0.0], [-9.567, 5.524, 0.0], [0.0, 0.0, 46.366]], "sites_fractional": [["Ga", 0.9966, 0.4982, 0.6055], ["Ga", 0.1622, 0.833, 0.6039], ["Ga", 0.9962, 0.9997, 0.6041], ["Ga", 0.165, 0.3345, 0.6049], ["Ga", 0.3305, 0.6672, 0.6058], ["Ga", 0.3284, 0.1633, 0.6047], ["Ga", 0.497, 0.5002, 0.6052], ["Ga", 0.6599, 0.8317, 0.6071], ["Ga", 0.4962, 0.9984, 0.6059], ["Ga", 0.663, 0.333, 0.6059], ["Ga", 0.8264, 0.6658, 0.6048], ["Ga", 0.8283, 0.1666, 0.6049], ["N", 0.1623, 0.6644, 0.5917], ["N", 0.3294, 0.9981, 0.5909], ["N", 0.164, 0.1681, 0.5908], ["N", 0.331, 0.4998, 0.5914], ["N", 0.4948, 0.8319, 0.5912], ["N", 0.497, 0.3329, 0.5917], ["N", 0.662, 0.6665, 0.5915], ["N", 0.8276, 0.9989, 0.5918], ["N", 0.6644, 0.1686, 0.5912], ["N", 0.8309, 0.4992, 0.5919], ["N", 0.9932, 0.8316, 0.5908], ["N", 0.9976, 0.3334, 0.5918], ["Ga", 0.1663, 0.666, 0.5494], ["Ga", 0.3334, 0.9998, 0.5491], ["Ga", 0.1667, 0.1671, 0.549], ["Ga", 0.3334, 0.5003, 0.5493], ["Ga", 0.4995, 0.8333, 0.5495], ["Ga", 0.4997, 0.3333, 0.5494], ["Ga", 0.6661, 0.6673, 0.5494], ["Ga", 0.8321, 0.9995, 0.5496], ["Ga", 0.6662, 0.1669, 0.5493], ["Ga", 0.8327, 0.4994, 0.5495], ["Ga", 0.9989, 0.8329, 0.5489], ["Ga", 0.9998, 0.3334, 0.5493], ["N", 0.0, 0.5, 0.5353], ["N", 0.1667, 0.8333, 0.5353], ["N", 0.0, 0.0, 0.5353], ["N", 0.1667, 0.3333, 0.5353], ["N", 0.3333, 0.6667, 0.5353], ["N", 0.3333, 0.1667, 0.5353], ["N", 0.5, 0.5, 0.5353], ["N", 0.6667, 0.8333, 0.5353], ["N", 0.5, 0.0, 0.5353], ["N", 0.6667, 0.3333, 0.5353], ["N", 0.8333, 0.6667, 0.5353], ["N", 0.8333, 0.1667, 0.5353], ["Ga", 0.0, 0.5, 0.4931], ["Ga", 0.1667, 0.8333, 0.4931], ["Ga", 0.0, 0.0, 0.4931], ["Ga", 0.1667, 0.3333, 0.4931], ["Ga", 0.3333, 0.6667, 0.4931], ["Ga", 0.3333, 0.1667, 0.4931], ["Ga", 0.5, 0.5, 0.4931], ["Ga", 0.6667, 0.8333, 0.4931], ["Ga", 0.5, 0.0, 0.4931], ["Ga", 0.6667, 0.3333, 0.4931], ["Ga", 0.8333, 0.6667, 0.4931], ["Ga", 0.8333, 0.1667, 0.4931], ["N", 0.1667, 0.6667, 0.4793], ["N", 0.3333, 1.0, 0.4793], ["N", 0.1667, 0.1667, 0.4793], ["N", 0.3333, 0.5, 0.4793], ["N", 0.5, 0.8333, 0.4793], ["N", 0.5, 0.3333, 0.4793], ["N", 0.6667, 0.6667, 0.4793], ["N", 0.8333, 1.0, 0.4793], ["N", 0.6667, 0.1667, 0.4793], ["N", 0.8333, 0.5, 0.4793], ["N", 0.0, 0.8333, 0.4793], ["N", 1.0, 0.3333, 0.4793], ["Ga", 0.1667, 0.6667, 0.4371], ["Ga", 0.3333, 1.0, 0.4371], ["Ga", 0.1667, 0.1667, 0.4371], ["Ga", 0.3333, 0.5, 0.4371], ["Ga", 0.5, 0.8333, 0.4371], ["Ga", 0.5, 0.3333, 0.4371], ["Ga", 0.6667, 0.6667, 0.4371], ["Ga", 0.8333, 1.0, 0.4371], ["Ga", 0.6667, 0.1667, 0.4371], ["Ga", 0.8333, 0.5, 0.4371], ["Ga", 0.0, 0.8333, 0.4371], ["Ga", 1.0, 0.3333, 0.4371], ["N", 0.0, 0.5, 0.4233], ["N", 0.1667, 0.8333, 0.4233], ["N", 0.0, 0.0, 0.4233], ["N", 0.1667, 0.3333, 0.4233], ["N", 0.3333, 0.6667, 0.4233], ["N", 0.3333, 0.1667, 0.4233], ["N", 0.5, 0.5, 0.4233], ["N", 0.6667, 0.8333, 0.4233], ["N", 0.5, 0.0, 0.4233], ["N", 0.6667, 0.3333, 0.4233], ["N", 0.8333, 0.6667, 0.4233], ["N", 0.8333, 0.1667, 0.4233], ["Ga", 0.0, 0.5, 0.3811], ["Ga", 0.1667, 0.8333, 0.3811], ["Ga", 0.0, 0.0, 0.3811], ["Ga", 0.1667, 0.3333, 0.3811], ["Ga", 0.3333, 0.6667, 0.3811], ["Ga", 0.3333, 0.1667, 0.3811], ["Ga", 0.5, 0.5, 0.3811], ["Ga", 0.6667, 0.8333, 0.3811], ["Ga", 0.5, 0.0, 0.3811], ["Ga", 0.6667, 0.3333, 0.3811], ["Ga", 0.8333, 0.6667, 0.3811], ["Ga", 0.8333, 0.1667, 0.3811], ["N", 0.1667, 0.6667, 0.3673], ["N", 0.3333, 1.0, 0.3673], ["N", 0.1667, 0.1667, 0.3673], ["N", 0.3333, 0.5, 0.3673], ["N", 0.5, 0.8333, 0.3673], ["N", 0.5, 0.3333, 0.3673], ["N", 0.6667, 0.6667, 0.3673], ["N", 0.8333, 1.0, 0.3673], ["N", 0.6667, 0.1667, 0.3673], ["N", 0.8333, 0.5, 0.3673], ["N", 0.0, 0.8333, 0.3673], ["N", 1.0, 0.3333, 0.3673], ["H", 0.3333, 1.0, 0.3453], ["H", 0.1667, 0.1667, 0.3453], ["H", 0.3333, 0.5, 0.3453], ["H", 0.5, 0.8333, 0.3453], ["H", 0.6667, 0.6667, 0.3453], ["H", 0.6667, 0.1667, 0.3453], ["H", 0.8333, 0.5, 0.3453], ["H", 0.0, 0.8333, 0.3453], ["H", 1.0, 0.3333, 0.3453], ["Ga", 0.0029, 0.499, 0.9993], ["Ga", 0.1714, 0.838, 0.999], ["Ga", 0.0019, 0.9999, 0.0006], ["Ga", 0.1713, 0.3365, 0.0029], ["Ga", 0.3384, 0.6649, 0.0012], ["Ga", 0.3353, 0.1686, 0.0023], ["Ga", 0.5041, 0.4982, 0.9999], ["Ga", 0.6716, 0.833, 0.9994], ["Ga", 0.5092, 0.0037, 0.0021], ["Ga", 0.6699, 0.335, 0.9998], ["Ga", 0.8384, 0.6666, 0.9979], ["Ga", 0.8412, 0.1701, 0.001], ["N", 0.1702, 0.6685, 0.0124], ["N", 0.3388, 0.001, 0.0141], ["N", 0.1665, 0.1665, 0.0148], ["N", 0.3409, 0.5024, 0.015], ["N", 0.5053, 0.8332, 0.0142], ["N", 0.5046, 0.3337, 0.0147], ["N", 0.6719, 0.6665, 0.0126], ["N", 0.8355, 0.0002, 0.0142], ["N", 0.6736, 0.1712, 0.0138], ["N", 0.8369, 0.5018, 0.0131], ["N", 0.0034, 0.8315, 0.0134], ["N", 0.0033, 0.3363, 0.0152], ["Ga", 0.1666, 0.6668, 0.0554], ["Ga", 0.3336, 0.9997, 0.0562], ["Ga", 0.1662, 0.1663, 0.0566], ["Ga", 0.3349, 0.5006, 0.0566], ["Ga", 0.501, 0.8331, 0.0562], ["Ga", 0.5012, 0.334, 0.0563], ["Ga", 0.6677, 0.6669, 0.0553], ["Ga", 0.8336, 0.9999, 0.056], ["Ga", 0.668, 0.168, 0.0561], ["Ga", 0.8338, 0.5007, 0.0555], ["Ga", 0.0002, 0.8324, 0.0556], ["Ga", 1.0, 0.3339, 0.0566], ["N", 0.0, 0.5, 0.0698], ["N", 0.1667, 0.8333, 0.0698], ["N", 0.0, 0.0, 0.0698], ["N", 0.1667, 0.3333, 0.0698], ["N", 0.3333, 0.6667, 0.0698], ["N", 0.3333, 0.1667, 0.0698], ["N", 0.5, 0.5, 0.0698], ["N", 0.6667, 0.8333, 0.0698], ["N", 0.5, 0.0, 0.0698], ["N", 0.6667, 0.3333, 0.0698], ["N", 0.8333, 0.6667, 0.0698], ["N", 0.8333, 0.1667, 0.0698], ["Ga", 0.0, 0.5, 0.112], ["Ga", 0.1667, 0.8333, 0.112], ["Ga", 0.0, 0.0, 0.112], ["Ga", 0.1667, 0.3333, 0.112], ["Ga", 0.3333, 0.6667, 0.112], ["Ga", 0.3333, 0.1667, 0.112], ["Ga", 0.5, 0.5, 0.112], ["Ga", 0.6667, 0.8333, 0.112], ["Ga", 0.5, 0.0, 0.112], ["Ga", 0.6667, 0.3333, 0.112], ["Ga", 0.8333, 0.6667, 0.112], ["Ga", 0.8333, 0.1667, 0.112], ["N", 0.1667, 0.6667, 0.1258], ["N", 0.3333, 1.0, 0.1258], ["N", 0.1667, 0.1667, 0.1258], ["N", 0.3333, 0.5, 0.1258], ["N", 0.5, 0.8333, 0.1258], ["N", 0.5, 0.3333, 0.1258], ["N", 0.6667, 0.6667, 0.1258], ["N", 0.8333, 1.0, 0.1258], ["N", 0.6667, 0.1667, 0.1258], ["N", 0.8333, 0.5, 0.1258], ["N", 0.0, 0.8333, 0.1258], ["N", 1.0, 0.3333, 0.1258], ["Ga", 0.1667, 0.6667, 0.168], ["Ga", 0.3333, 1.0, 0.168], ["Ga", 0.1667, 0.1667, 0.168], ["Ga", 0.3333, 0.5, 0.168], ["Ga", 0.5, 0.8333, 0.168], ["Ga", 0.5, 0.3333, 0.168], ["Ga", 0.6667, 0.6667, 0.168], ["Ga", 0.8333, 1.0, 0.168], ["Ga", 0.6667, 0.1667, 0.168], ["Ga", 0.8333, 0.5, 0.168], ["Ga", 0.0, 0.8333, 0.168], ["Ga", 1.0, 0.3333, 0.168], ["N", 0.0, 0.5, 0.1818], ["N", 0.1667, 0.8333, 0.1818], ["N", 0.0, 0.0, 0.1818], ["N", 0.1667, 0.3333, 0.1818], ["N", 0.3333, 0.6667, 0.1818], ["N", 0.3333, 0.1667, 0.1818], ["N", 0.5, 0.5, 0.1818], ["N", 0.6667, 0.8333, 0.1818], ["N", 0.5, 0.0, 0.1818], ["N", 0.6667, 0.3333, 0.1818], ["N", 0.8333, 0.6667, 0.1818], ["N", 0.8333, 0.1667, 0.1818], ["Ga", 0.0, 0.5, 0.2241], ["Ga", 0.1667, 0.8333, 0.2241], ["Ga", 0.0, 0.0, 0.2241], ["Ga", 0.1667, 0.3333, 0.2241], ["Ga", 0.3333, 0.6667, 0.2241], ["Ga", 0.3333, 0.1667, 0.2241], ["Ga", 0.5, 0.5, 0.2241], ["Ga", 0.6667, 0.8333, 0.2241], ["Ga", 0.5, 0.0, 0.2241], ["Ga", 0.6667, 0.3333, 0.2241], ["Ga", 0.8333, 0.6667, 0.2241], ["Ga", 0.8333, 0.1667, 0.2241], ["N", 0.1667, 0.6667, 0.2379], ["N", 0.3333, 1.0, 0.2379], ["N", 0.1667, 0.1667, 0.2379], ["N", 0.3333, 0.5, 0.2379], ["N", 0.5, 0.8333, 0.2379], ["N", 0.5, 0.3333, 0.2379], ["N", 0.6667, 0.6667, 0.2379], ["N", 0.8333, 1.0, 0.2379], ["N", 0.6667, 0.1667, 0.2379], ["N", 0.8333, 0.5, 0.2379], ["N", 0.0, 0.8333, 0.2379], ["N", 1.0, 0.3333, 0.2379], ["H", 0.3333, 1.0, 0.2599], ["H", 0.1667, 0.1667, 0.2599], ["H", 0.3333, 0.5, 0.2599], ["H", 0.5, 0.8333, 0.2599], ["H", 0.6667, 0.6667, 0.2599], ["H", 0.6667, 0.1667, 0.2599], ["H", 0.8333, 0.5, 0.2599], ["H", 0.0, 0.8333, 0.2599], ["H", 1.0, 0.3333, 0.2599], ["O", 0.0032, 0.976, 0.9615], ["O", 0.3374, 0.5279, 0.6952], ["Hf", 0.2398, 0.3866, 0.88], ["O", 0.0246, 0.33, 0.6946], ["Hf", 0.9864, 0.7814, 0.8748], ["O", 0.1203, 0.2189, 0.9156], ["O", 0.335, 0.0161, 0.6987], ["Hf", 0.9885, 0.1545, 0.6678], ["O", 0.0341, 0.0995, 0.8009], ["O", 0.4728, 0.1769, 0.7477], ["Mg", 0.4872, 0.157, 0.664], ["O", 0.1376, 0.6588, 0.695], ["O", 0.7727, 0.71, 0.8972], ["Hf", 0.9909, 0.4501, 0.8751], ["Mg", 0.1818, 0.0344, 0.9385], ["Hf", 0.3974, 0.7563, 0.7724], ["O", 0.8804, 0.3496, 0.9118], ["O", 0.0019, 0.7018, 0.8365], ["O", 0.1823, 0.0023, 0.7463], ["Hf", 0.8508, 0.155, 0.7834], ["O", 0.2903, 0.3268, 0.7391], ["Hf", 0.3601, 0.843, 0.944], ["O", 0.825, 0.9976, 0.9116], ["O", 0.404, 0.409, 0.9085], ["O", 0.2033, 0.1966, 0.8606], ["O", 0.0219, 0.8242, 0.6948], ["O", 0.1315, 0.8249, 0.643], ["Hf", 0.2287, 0.1773, 0.8185], ["O", 0.6521, 0.4249, 0.908], ["O", 0.1768, 0.5207, 0.8496], ["O", 0.5122, 0.017, 0.6442], ["O", 0.5422, 0.7526, 0.7487], ["O", 0.3547, 0.6761, 0.9603], ["O", 0.6153, 0.6061, 0.7042], ["Hf", 0.1602, 0.8176, 0.7232], ["O", 0.6182, 0.4945, 0.8446], ["O", 0.317, 0.6426, 0.6452], ["O", 0.859, 0.1736, 0.9612], ["O", 0.2764, 0.3807, 0.8128], ["O", 0.7477, 0.9928, 0.8135], ["Mg", 0.6554, 0.9936, 0.6647], ["O", 0.6988, 0.2018, 0.8038], ["Hf", 0.3174, 0.1777, 0.7207], ["Hf", 0.8368, 0.4909, 0.9329], ["O", 0.4168, 0.6636, 0.8095], ["O", 0.1743, 0.3757, 0.9647], ["O", 0.3304, 0.1766, 0.9633], ["Hf", 0.7358, 0.9338, 0.7281], ["O", 0.1982, 0.8933, 0.8703], ["Mg", 0.3762, 0.6838, 0.8498], ["O", 0.2054, 0.8672, 0.9586], ["Hf", 0.6417, 0.4879, 0.6728], ["O", 0.9964, 0.351, 0.789], ["Hf", 0.9853, 0.6677, 0.6664], ["Hf", 0.5817, 0.0167, 0.8243], ["O", 0.3231, 0.1588, 0.6445], ["Hf", 0.3964, 0.0133, 0.8803], ["Mg", 0.8824, 0.9237, 0.8182], ["Mg", 0.9974, 0.9612, 0.7632], ["O", 0.562, 0.901, 0.7027], ["O", 0.9115, 0.8036, 0.7931], ["Hf", 0.8489, 0.8405, 0.9352], ["O", 0.0314, 0.9299, 0.9085], ["Hf", 0.1844, 0.4932, 0.802], ["O", 0.6972, 0.8453, 0.9594], ["Mg", 0.4907, 0.6688, 0.6663], ["O", 0.8339, 0.8376, 0.7393], ["Hf", 0.1726, 0.514, 0.6739], ["Mg", 0.0954, 0.2677, 0.7276], ["Mg", 0.2149, 0.8315, 0.8288], ["Mg", 0.835, 0.6847, 0.7215], ["Hf", 0.0201, 0.3166, 0.9367], ["O", 0.4936, 0.4986, 0.6462], ["O", 0.0124, 0.0194, 0.6435], ["O", 0.1686, 0.6774, 0.7976], ["Mg", 0.3397, 0.5041, 0.9421], ["O", 0.1789, 0.4808, 0.9097], ["O", 0.659, 0.3388, 0.6467], ["O", 0.0086, 0.269, 0.8717], ["O", 0.5404, 0.5044, 0.7665], ["Mg", 0.3402, 0.0211, 0.7749], ["O", 0.7621, 0.4725, 0.7932], ["Hf", 0.5284, 0.0448, 0.7213], ["O", 0.6465, 0.1805, 0.6928], ["O", 0.9789, 0.4766, 0.9595], ["Mg", 0.4831, 0.496, 0.808], ["O", 0.278, 0.552, 0.7607], ["O", 0.935, 0.921, 0.8567], ["O", 0.4865, 0.4767, 0.9605], ["O", 0.9363, 0.1099, 0.749], ["O", 0.9928, 0.4956, 0.6478], ["O", 0.433, 0.5701, 0.8699], ["O", 0.4665, 0.3153, 0.6913], ["O", 0.4118, 0.8731, 0.8484], ["Mg", 0.8115, 0.3203, 0.6697], ["O", 0.8312, 0.0233, 0.6917], ["Hf", 0.6632, 0.3434, 0.8285], ["O", 0.8378, 0.4029, 0.8499], ["Hf", 0.4818, 0.313, 0.9368], ["O", 0.4379, 0.8943, 0.9056], ["O", 0.8201, 0.5285, 0.6943], ["O", 0.6836, 0.0637, 0.7515], ["O", 0.3415, 0.8682, 0.7443], ["O", 0.2388, 0.0045, 0.8104], ["Hf", 0.991, 0.0814, 0.8853], ["Hf", 0.5943, 0.5425, 0.8839], ["Hf", 0.447, 0.5429, 0.7347], ["O", 0.8095, 0.6393, 0.6451], ["O", 0.6393, 0.8258, 0.6459], ["O", 0.1599, 0.1618, 0.6926], ["O", 0.4509, 0.9431, 0.7931], ["O", 0.9995, 0.6952, 0.7493], ["O", 0.3822, 0.126, 0.9121], ["O", 0.9691, 0.6099, 0.8979], ["Hf", 0.9496, 0.6518, 0.793], ["O", 0.8358, 0.1752, 0.6456], ["O", 0.5298, 0.9923, 0.9619], ["Mg", 0.5758, 0.3518, 0.7702], ["O", 0.5533, 0.1489, 0.8528], ["Mg", 0.1578, 0.9941, 0.6646], ["Mg", 0.7047, 0.0145, 0.9418], ["Mg", 0.3227, 0.3231, 0.6635], ["O", 0.4633, 0.2859, 0.8076], ["O", 0.1622, 0.3386, 0.646], ["O", 0.663, 0.3475, 0.9594], ["O", 0.8443, 0.6642, 0.9562]]}, "structure_after_r2scan": {"lattice_angstrom": [[9.567, 5.524, 0.0], [-9.567, 5.524, 0.0], [0.0, 0.0, 46.366]], "sites_fractional": [["Ga", 0.9974, 0.4985, 0.6054], ["Ga", 0.1624, 0.8334, 0.6036], ["Ga", 0.996, 0.0011, 0.6045], ["Ga", 0.165, 0.3345, 0.6052], ["Ga", 0.3305, 0.6674, 0.6055], ["Ga", 0.3294, 0.1642, 0.6041], ["Ga", 0.4974, 0.5009, 0.6049], ["Ga", 0.6609, 0.8327, 0.6066], ["Ga", 0.4971, 0.9986, 0.6057], ["Ga", 0.6631, 0.3332, 0.6054], ["Ga", 0.8269, 0.6663, 0.6045], ["Ga", 0.8303, 0.1678, 0.6056], ["N", 0.1624, 0.6649, 0.5916], ["N", 0.3301, 0.9983, 0.5908], ["N", 0.1643, 0.1687, 0.5909], ["N", 0.3309, 0.4998, 0.5914], ["N", 0.4951, 0.8319, 0.5911], ["N", 0.4978, 0.3341, 0.5914], ["N", 0.6625, 0.6671, 0.5914], ["N", 0.8282, 0.0004, 0.5918], ["N", 0.6661, 0.1692, 0.5913], ["N", 0.8317, 0.4998, 0.5918], ["N", 0.9935, 0.833, 0.5909], ["N", 0.9984, 0.3339, 0.5918], ["Ga", 0.1665, 0.6663, 0.5493], ["Ga", 0.3336, 0.9998, 0.5491], ["Ga", 0.1665, 0.1672, 0.5491], ["Ga", 0.3331, 0.5, 0.5494], ["Ga", 0.4995, 0.8333, 0.5495], ["Ga", 0.5, 0.3337, 0.5493], ["Ga", 0.6661, 0.6672, 0.5493], ["Ga", 0.8321, 0.9998, 0.5497], ["Ga", 0.6667, 0.167, 0.5495], ["Ga", 0.8332, 0.4998, 0.5494], ["Ga", 0.9989, 0.8334, 0.549], ["Ga", 0.9998, 0.3332, 0.5494], ["N", 0.0, 0.5, 0.5353], ["N", 0.1667, 0.8333, 0.5353], ["N", 0.0, 0.0, 0.5353], ["N", 0.1667, 0.3333, 0.5353], ["N", 0.3333, 0.6667, 0.5353], ["N", 0.3333, 0.1667, 0.5353], ["N", 0.5, 0.5, 0.5353], ["N", 0.6667, 0.8333, 0.5353], ["N", 0.5, 0.0, 0.5353], ["N", 0.6667, 0.3333, 0.5353], ["N", 0.8333, 0.6667, 0.5353], ["N", 0.8333, 0.1667, 0.5353], ["Ga", 0.0, 0.5, 0.4931], ["Ga", 0.1667, 0.8333, 0.4931], ["Ga", 0.0, 0.0, 0.4931], ["Ga", 0.1667, 0.3333, 0.4931], ["Ga", 0.3333, 0.6667, 0.4931], ["Ga", 0.3333, 0.1667, 0.4931], ["Ga", 0.5, 0.5, 0.4931], ["Ga", 0.6667, 0.8333, 0.4931], ["Ga", 0.5, 0.0, 0.4931], ["Ga", 0.6667, 0.3333, 0.4931], ["Ga", 0.8333, 0.6667, 0.4931], ["Ga", 0.8333, 0.1667, 0.4931], ["N", 0.1667, 0.6667, 0.4793], ["N", 0.3333, 1.0, 0.4793], ["N", 0.1667, 0.1667, 0.4793], ["N", 0.3333, 0.5, 0.4793], ["N", 0.5, 0.8333, 0.4793], ["N", 0.5, 0.3333, 0.4793], ["N", 0.6667, 0.6667, 0.4793], ["N", 0.8333, 1.0, 0.4793], ["N", 0.6667, 0.1667, 0.4793], ["N", 0.8333, 0.5, 0.4793], ["N", 0.0, 0.8333, 0.4793], ["N", 1.0, 0.3333, 0.4793], ["Ga", 0.1667, 0.6667, 0.4371], ["Ga", 0.3333, 1.0, 0.4371], ["Ga", 0.1667, 0.1667, 0.4371], ["Ga", 0.3333, 0.5, 0.4371], ["Ga", 0.5, 0.8333, 0.4371], ["Ga", 0.5, 0.3333, 0.4371], ["Ga", 0.6667, 0.6667, 0.4371], ["Ga", 0.8333, 1.0, 0.4371], ["Ga", 0.6667, 0.1667, 0.4371], ["Ga", 0.8333, 0.5, 0.4371], ["Ga", 0.0, 0.8333, 0.4371], ["Ga", 1.0, 0.3333, 0.4371], ["N", 0.0, 0.5, 0.4233], ["N", 0.1667, 0.8333, 0.4233], ["N", 0.0, 0.0, 0.4233], ["N", 0.1667, 0.3333, 0.4233], ["N", 0.3333, 0.6667, 0.4233], ["N", 0.3333, 0.1667, 0.4233], ["N", 0.5, 0.5, 0.4233], ["N", 0.6667, 0.8333, 0.4233], ["N", 0.5, 0.0, 0.4233], ["N", 0.6667, 0.3333, 0.4233], ["N", 0.8333, 0.6667, 0.4233], ["N", 0.8333, 0.1667, 0.4233], ["Ga", 0.0, 0.5, 0.3811], ["Ga", 0.1667, 0.8333, 0.3811], ["Ga", 0.0, 0.0, 0.3811], ["Ga", 0.1667, 0.3333, 0.3811], ["Ga", 0.3333, 0.6667, 0.3811], ["Ga", 0.3333, 0.1667, 0.3811], ["Ga", 0.5, 0.5, 0.3811], ["Ga", 0.6667, 0.8333, 0.3811], ["Ga", 0.5, 0.0, 0.3811], ["Ga", 0.6667, 0.3333, 0.3811], ["Ga", 0.8333, 0.6667, 0.3811], ["Ga", 0.8333, 0.1667, 0.3811], ["N", 0.1667, 0.6667, 0.3673], ["N", 0.3333, 1.0, 0.3673], ["N", 0.1667, 0.1667, 0.3673], ["N", 0.3333, 0.5, 0.3673], ["N", 0.5, 0.8333, 0.3673], ["N", 0.5, 0.3333, 0.3673], ["N", 0.6667, 0.6667, 0.3673], ["N", 0.8333, 1.0, 0.3673], ["N", 0.6667, 0.1667, 0.3673], ["N", 0.8333, 0.5, 0.3673], ["N", 0.0, 0.8333, 0.3673], ["N", 1.0, 0.3333, 0.3673], ["H", 0.3333, 1.0, 0.3453], ["H", 0.1667, 0.1667, 0.3453], ["H", 0.3333, 0.5, 0.3453], ["H", 0.5, 0.8333, 0.3453], ["H", 0.6667, 0.6667, 0.3453], ["H", 0.6667, 0.1667, 0.3453], ["H", 0.8333, 0.5, 0.3453], ["H", 0.0, 0.8333, 0.3453], ["H", 1.0, 0.3333, 0.3453], ["Ga", 0.0015, 0.4976, 0.9989], ["Ga", 0.1706, 0.8369, 0.9988], ["Ga", 0.0012, 0.9988, 0.0002], ["Ga", 0.1703, 0.3359, 0.0025], ["Ga", 0.3377, 0.6642, 0.0008], ["Ga", 0.3344, 0.1675, 0.002], ["Ga", 0.5029, 0.4969, 0.9995], ["Ga", 0.6708, 0.8319, 0.9992], ["Ga", 0.5083, 0.0027, 0.0019], ["Ga", 0.6687, 0.3339, 0.9995], ["Ga", 0.8376, 0.6654, 0.9976], ["Ga", 0.8404, 0.1687, 0.0008], ["N", 0.1694, 0.6673, 0.0122], ["N", 0.3382, 0.0001, 0.014], ["N", 0.1661, 0.1659, 0.0145], ["N", 0.3401, 0.5018, 0.0148], ["N", 0.5046, 0.8323, 0.014], ["N", 0.5037, 0.3327, 0.0145], ["N", 0.6712, 0.6652, 0.0125], ["N", 0.8351, 0.999, 0.0141], ["N", 0.6729, 0.1702, 0.0137], ["N", 0.8359, 0.5006, 0.0129], ["N", 0.0028, 0.8307, 0.0132], ["N", 0.0024, 0.3354, 0.015], ["Ga", 0.1666, 0.6667, 0.0552], ["Ga", 0.3336, 0.9996, 0.0561], ["Ga", 0.166, 0.1663, 0.0564], ["Ga", 0.3348, 0.5006, 0.0564], ["Ga", 0.501, 0.8329, 0.0561], ["Ga", 0.5009, 0.3338, 0.0562], ["Ga", 0.6676, 0.6664, 0.0552], ["Ga", 0.8335, 0.9997, 0.0559], ["Ga", 0.6678, 0.1679, 0.056], ["Ga", 0.8337, 0.5006, 0.0553], ["Ga", 0.0, 0.8323, 0.0555], ["Ga", 0.9999, 0.3339, 0.0564], ["N", 0.0, 0.5, 0.0698], ["N", 0.1667, 0.8333, 0.0698], ["N", 0.0, 0.0, 0.0698], ["N", 0.1667, 0.3333, 0.0698], ["N", 0.3333, 0.6667, 0.0698], ["N", 0.3333, 0.1667, 0.0698], ["N", 0.5, 0.5, 0.0698], ["N", 0.6667, 0.8333, 0.0698], ["N", 0.5, 0.0, 0.0698], ["N", 0.6667, 0.3333, 0.0698], ["N", 0.8333, 0.6667, 0.0698], ["N", 0.8333, 0.1667, 0.0698], ["Ga", 0.0, 0.5, 0.112], ["Ga", 0.1667, 0.8333, 0.112], ["Ga", 0.0, 0.0, 0.112], ["Ga", 0.1667, 0.3333, 0.112], ["Ga", 0.3333, 0.6667, 0.112], ["Ga", 0.3333, 0.1667, 0.112], ["Ga", 0.5, 0.5, 0.112], ["Ga", 0.6667, 0.8333, 0.112], ["Ga", 0.5, 0.0, 0.112], ["Ga", 0.6667, 0.3333, 0.112], ["Ga", 0.8333, 0.6667, 0.112], ["Ga", 0.8333, 0.1667, 0.112], ["N", 0.1667, 0.6667, 0.1258], ["N", 0.3333, 1.0, 0.1258], ["N", 0.1667, 0.1667, 0.1258], ["N", 0.3333, 0.5, 0.1258], ["N", 0.5, 0.8333, 0.1258], ["N", 0.5, 0.3333, 0.1258], ["N", 0.6667, 0.6667, 0.1258], ["N", 0.8333, 1.0, 0.1258], ["N", 0.6667, 0.1667, 0.1258], ["N", 0.8333, 0.5, 0.1258], ["N", 0.0, 0.8333, 0.1258], ["N", 1.0, 0.3333, 0.1258], ["Ga", 0.1667, 0.6667, 0.168], ["Ga", 0.3333, 1.0, 0.168], ["Ga", 0.1667, 0.1667, 0.168], ["Ga", 0.3333, 0.5, 0.168], ["Ga", 0.5, 0.8333, 0.168], ["Ga", 0.5, 0.3333, 0.168], ["Ga", 0.6667, 0.6667, 0.168], ["Ga", 0.8333, 1.0, 0.168], ["Ga", 0.6667, 0.1667, 0.168], ["Ga", 0.8333, 0.5, 0.168], ["Ga", 0.0, 0.8333, 0.168], ["Ga", 1.0, 0.3333, 0.168], ["N", 0.0, 0.5, 0.1818], ["N", 0.1667, 0.8333, 0.1818], ["N", 0.0, 0.0, 0.1818], ["N", 0.1667, 0.3333, 0.1818], ["N", 0.3333, 0.6667, 0.1818], ["N", 0.3333, 0.1667, 0.1818], ["N", 0.5, 0.5, 0.1818], ["N", 0.6667, 0.8333, 0.1818], ["N", 0.5, 0.0, 0.1818], ["N", 0.6667, 0.3333, 0.1818], ["N", 0.8333, 0.6667, 0.1818], ["N", 0.8333, 0.1667, 0.1818], ["Ga", 0.0, 0.5, 0.2241], ["Ga", 0.1667, 0.8333, 0.2241], ["Ga", 0.0, 0.0, 0.2241], ["Ga", 0.1667, 0.3333, 0.2241], ["Ga", 0.3333, 0.6667, 0.2241], ["Ga", 0.3333, 0.1667, 0.2241], ["Ga", 0.5, 0.5, 0.2241], ["Ga", 0.6667, 0.8333, 0.2241], ["Ga", 0.5, 0.0, 0.2241], ["Ga", 0.6667, 0.3333, 0.2241], ["Ga", 0.8333, 0.6667, 0.2241], ["Ga", 0.8333, 0.1667, 0.2241], ["N", 0.1667, 0.6667, 0.2379], ["N", 0.3333, 1.0, 0.2379], ["N", 0.1667, 0.1667, 0.2379], ["N", 0.3333, 0.5, 0.2379], ["N", 0.5, 0.8333, 0.2379], ["N", 0.5, 0.3333, 0.2379], ["N", 0.6667, 0.6667, 0.2379], ["N", 0.8333, 1.0, 0.2379], ["N", 0.6667, 0.1667, 0.2379], ["N", 0.8333, 0.5, 0.2379], ["N", 0.0, 0.8333, 0.2379], ["N", 1.0, 0.3333, 0.2379], ["H", 0.3333, 1.0, 0.2599], ["H", 0.1667, 0.1667, 0.2599], ["H", 0.3333, 0.5, 0.2599], ["H", 0.5, 0.8333, 0.2599], ["H", 0.6667, 0.6667, 0.2599], ["H", 0.6667, 0.1667, 0.2599], ["H", 0.8333, 0.5, 0.2599], ["H", 0.0, 0.8333, 0.2599], ["H", 1.0, 0.3333, 0.2599], ["O", 0.002, 0.9743, 0.9612], ["O", 0.3444, 0.5349, 0.6945], ["Hf", 0.237, 0.3802, 0.8792], ["O", 0.0383, 0.3344, 0.6977], ["Hf", 0.9814, 0.7769, 0.874], ["O", 0.1159, 0.2133, 0.9156], ["O", 0.3308, 0.0126, 0.6977], ["Hf", 0.9946, 0.1583, 0.6705], ["O", 0.0528, 0.0911, 0.7998], ["O", 0.4678, 0.1701, 0.7471], ["Mg", 0.4857, 0.1562, 0.6633], ["O", 0.1362, 0.6579, 0.6947], ["O", 0.7686, 0.7075, 0.8974], ["Hf", 0.9882, 0.4452, 0.8747], ["Mg", 0.1799, 0.0324, 0.9378], ["Hf", 0.3868, 0.7454, 0.7709], ["O", 0.8767, 0.3445, 0.9115], ["O", 0.9985, 0.6983, 0.8361], ["O", 0.1788, 0.9977, 0.746], ["Hf", 0.8271, 0.1561, 0.7799], ["O", 0.2831, 0.325, 0.7381], ["Hf", 0.3591, 0.8419, 0.9437], ["O", 0.8213, 0.9935, 0.9111], ["O", 0.3996, 0.4042, 0.9082], ["O", 0.2022, 0.1905, 0.861], ["O", 0.0163, 0.8194, 0.6945], ["O", 0.1292, 0.8241, 0.6426], ["Hf", 0.2359, 0.1725, 0.8189], ["O", 0.6487, 0.4211, 0.9077], ["O", 0.1706, 0.5157, 0.8487], ["O", 0.5144, 0.0176, 0.6439], ["O", 0.535, 0.745, 0.7478], ["O", 0.353, 0.6743, 0.9598], ["O", 0.6203, 0.6058, 0.7044], ["Hf", 0.1538, 0.8142, 0.7225], ["O", 0.6239, 0.4952, 0.8458], ["O", 0.3153, 0.6431, 0.6449], ["O", 0.8572, 0.1701, 0.9611], ["O", 0.2682, 0.373, 0.8129], ["O", 0.7515, 0.0046, 0.8118], ["Mg", 0.66, 0.9968, 0.6644], ["O", 0.681, 0.2001, 0.8011], ["Hf", 0.3092, 0.1751, 0.7204], ["Hf", 0.8338, 0.4866, 0.9323], ["O", 0.4072, 0.6494, 0.8079], ["O", 0.1717, 0.3736, 0.9644], ["O", 0.3289, 0.1732, 0.9629], ["Hf", 0.7334, 0.9312, 0.7274], ["O", 0.1934, 0.8851, 0.8706], ["Mg", 0.373, 0.6771, 0.8483], ["O", 0.2049, 0.8653, 0.9585], ["Hf", 0.6402, 0.487, 0.6722], ["O", 0.0015, 0.3452, 0.7807], ["Hf", 0.9842, 0.6657, 0.6659], ["Hf", 0.5774, 0.016, 0.8236], ["O", 0.3254, 0.1595, 0.6436], ["Hf", 0.3918, 0.0088, 0.8796], ["Mg", 0.8874, 0.9319, 0.8171], ["Mg", 0.9961, 0.9639, 0.7623], ["O", 0.5573, 0.8949, 0.7015], ["O", 0.9051, 0.8011, 0.7925], ["Hf", 0.8474, 0.8376, 0.935], ["O", 0.0287, 0.9256, 0.908], ["Hf", 0.177, 0.4847, 0.8014], ["O", 0.696, 0.8425, 0.9593], ["Mg", 0.4907, 0.676, 0.6659], ["O", 0.8328, 0.8366, 0.7383], ["Hf", 0.1744, 0.5141, 0.6741], ["Mg", 0.0939, 0.3124, 0.7386], ["Mg", 0.2113, 0.8228, 0.8288], ["Mg", 0.8316, 0.6809, 0.7209], ["Hf", 0.0175, 0.3123, 0.9363], ["O", 0.4938, 0.4994, 0.6458], ["O", 0.0114, 0.0244, 0.6437], ["O", 0.1653, 0.6707, 0.7972], ["Mg", 0.3361, 0.5008, 0.9415], ["O", 0.1742, 0.4746, 0.9089], ["O", 0.6564, 0.338, 0.6461], ["O", 0.0056, 0.2629, 0.8713], ["O", 0.538, 0.4957, 0.7652], ["Mg", 0.3381, 0.011, 0.7738], ["O", 0.761, 0.471, 0.7934], ["Hf", 0.5175, 0.0373, 0.7189], ["O", 0.6434, 0.1776, 0.692], ["O", 0.976, 0.4743, 0.9592], ["Mg", 0.474, 0.4908, 0.8059], ["O", 0.2647, 0.5389, 0.7592], ["O", 0.9294, 0.9165, 0.8561], ["O", 0.4829, 0.473, 0.9602], ["O", 0.923, 0.1032, 0.7496], ["O", 0.994, 0.495, 0.6475], ["O", 0.429, 0.5636, 0.8687], ["O", 0.4651, 0.3156, 0.6915], ["O", 0.4114, 0.8687, 0.8478], ["Mg", 0.8068, 0.3215, 0.6694], ["O", 0.828, 0.0218, 0.6915], ["Hf", 0.6604, 0.3436, 0.8288], ["O", 0.8377, 0.3898, 0.8483], ["Hf", 0.4791, 0.3095, 0.9364], ["O", 0.4348, 0.8919, 0.9053], ["O", 0.8188, 0.5224, 0.6933], ["O", 0.673, 0.0622, 0.7494], ["O", 0.3345, 0.8601, 0.7436], ["O", 0.2546, 0.0027, 0.8115], ["Hf", 0.9886, 0.0765, 0.8849], ["Hf", 0.591, 0.5404, 0.8842], ["Hf", 0.4495, 0.5395, 0.7331], ["O", 0.8089, 0.6379, 0.6446], ["O", 0.641, 0.8281, 0.6453], ["O", 0.1662, 0.1529, 0.6899], ["O", 0.4525, 0.9322, 0.792], ["O", 0.9951, 0.6901, 0.7489], ["O", 0.3789, 0.1231, 0.9113], ["O", 0.961, 0.6028, 0.8969], ["Hf", 0.9449, 0.6516, 0.7923], ["O", 0.8418, 0.1801, 0.6464], ["O", 0.5286, 0.9898, 0.9617], ["Mg", 0.5745, 0.3432, 0.7701], ["O", 0.5484, 0.1468, 0.8522], ["Mg", 0.1579, 0.9952, 0.6639], ["Mg", 0.7036, 0.0115, 0.9415], ["Mg", 0.3229, 0.3207, 0.6633], ["O", 0.4634, 0.29, 0.8078], ["O", 0.1624, 0.3399, 0.6465], ["O", 0.6601, 0.3442, 0.9592], ["O", 0.8426, 0.6616, 0.956]]}, "definitions": "The barrier for holes is the channel's valence edge less the insulator's, and that for electrons is the insulator's conduction edge less the channel's. By our own rule, the glass's valence edge passes over one filled level for every 20 anions, which in oxides usually puts it 0.2 to 0.7 eV under the highest, and with nitrogen can put it further. Its conduction edge passes over up to as many empty levels that are spread over fewer than ten atoms.", "run_times": ["r²SCAN and HSE06 on the channel's crystal (4 atoms): 11 s on 16 vCPUs (Intel Xeon).", "melt, quench and vibrations of the glass with PET-MAD, 6 runs (104 atoms): 1,534 to 2,556 s each on 4 vCPUs (AMD EPYC).", "r²SCAN relaxation of the glass in the DFT code, 6 runs (104 atoms): 89 to 651 s each on 16 vCPUs (AMD EPYC, Intel Xeon).", "levels of the glass in the DFT code, once with HSE06 and twice with dielectric-dependent PBE0, 6 runs (104 atoms): 507 to 1,567 s each on 16 vCPUs (AMD EPYC, Intel Xeon).", "melt and quench of the insulator on the channel with PET-MAD, 10 runs (294 atoms): 1,139 to 3,382 s each on 16 vCPUs (AMD EPYC).", "r²SCAN relaxation of the stack in the DFT code, 10 runs (384 atoms): 464 to 946 s each on 16 vCPUs (AMD EPYC, Intel Xeon)."]}